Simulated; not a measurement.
{"formula": "ScSnTaO6", "space_group": "P4_2nm", "property": "band gap under pressure", "method": {"name": "r²SCAN, from cells of slightly less and more volume with the shape and atoms relaxed, at 0 K", "program": "dft", "known_error": "In our tests of r²SCAN on nine mostly stiff crystals without moments, the gap's dE/d ln V was on average 1.0 eV from the measured one and its dE/dP 7 meV per GPa, though a soft crystal's error per GPa can be many times that."}, "notes": ["The slopes leave out spin–orbit coupling, which can change them.", "The remaining notes are on the crystal's structure and ground state.", "In a wide-gap oxide of Ti, V, Nb, Ta, Mo or W, the gap in r²SCAN is typically 0 to 15% below the measured edge of absorption, by our tests."], "values": {"gap_slope_with_pressure_meV_per_GPa": 13.9, "gap_slope_with_log_volume_eV": -2.91, "least_direct_gap_slope_with_log_volume_eV": -2.91, "hydrostatic_bulk_modulus_GPa": 209}, "structure": {"cell": {"a": 4.769, "c": 9.457}, "sites": [["Sc", "2a", 0, 0, 0], ["Sn", "2a", 0, 0, 0.3318], ["Ta", "2a", 0, 0, 0.6678], ["O", "4c", 0.1896, 0.1896, 0.5038], ["O", "4c", 0.1945, 0.1945, 0.8228], ["O", "4c", 0.2036, 0.2036, 0.1693]], "relaxed_in": "r²SCAN", "starting_structure": "a calculated one from the Alexandria database"}, "ground_state": {"method": "r²SCAN", "program": "dft", "energy_above_hull_meV_per_atom": 36, "band_gap_eV": 3.12, "band_gap_with_spin_orbit_eV": 3.12, "magnetic_order": "none"}, "notes_on_the_results": {"notes": ["With 2% less and more volume (steps of 0.02 in ln V), and the shape and atoms relaxed, the pressure changes by +4.38 and −3.98 GPa, which is a bulk modulus of 209 GPa. Each 1% of volume changes a by 0.39% and c by 0.21%.", "The r²SCAN gap changes by +59 meV when squeezed and by −57 meV when stretched, so dE/d ln V is −2.91 eV and dE/dP is 13.9 meV per GPa.", "The gap stays direct, so the least direct gap has nearly the same slope."]}, "run_times": {"this_property": ["r²SCAN relaxation in a fixed cell, 5 runs (18 atoms, 192 k-points): from 9 s (2 steps) to 18 s (4 steps) on 16 vCPUs (AMD EPYC), summing to 77 s.", "r²SCAN single point with band energies, 3 runs (18 atoms, 75 k-points, bands at 30 k-points): 15 to 17 s each on 4 vCPUs (AMD EPYC), summing to 47 s.", "Together these used 24 vCPU-minutes."]}}